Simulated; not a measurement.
{"formula": "RbPbIn2Br5", "space_group": "Cmc2_1", "property": "electric field gradients and quadrupole couplings", "method": {"name": "r²SCAN+rVV10", "program": "dft", "known_error": "In our tests on 74 crystals, 83 quadrupole couplings of various elements lay typically 10% from the measured ones, and within 25% four times in five, though small ones can be far off."}, "notes": ["The gradients are for atoms at rest. Vzz is the tensor's principal value of largest size. A coupling is the size of eQVzz/h, for the isotope's tabulated quadrupole moment Q (Stone, IAEA, INDC(NDS)-0833, 2021). A site's number counts its element's sites in the structure's order.", "Spin–orbit coupling is left out, which can move the gradients at and beside Pb and In. In our tests it moved some heavy elements' by next to nothing, and Bi's in Bi₂Se₃ by over half.", "We haven't compared a gradient at Pb with measurement, so the known error doesn't cover it.", "The remaining notes are on the crystal's structure and ground state.", "Without spin–orbit coupling, the gap in r²SCAN+rVV10 of a halide of Tl or Pb is typically about 10% too narrow.", "With spin–orbit coupling a gap in r²SCAN+rVV10 is usually too narrow, so it needn't be nearer the real one than the gap without."], "caution": "Some of these results are doubtful; see the notes after them.", "values": {"sites": {"Rb": {"Vzz_1e21_V_per_m2": 5.95, "asymmetry": 0.82, "isotope": "87Rb", "quadrupole_coupling_size_MHz": 19.2, "highest_NQR_line_MHz": 10.6}, "Pb": {"Vzz_1e21_V_per_m2": 2.53, "asymmetry": 0.39}, "In1": {"Vzz_1e21_V_per_m2": 3.18, "asymmetry": 0.77, "isotope": "115In", "quadrupole_coupling_size_MHz": 59.3, "highest_NQR_line_MHz": 9.39}, "In2": {"Vzz_1e21_V_per_m2": -1.25, "asymmetry": 0.8, "isotope": "115In", "quadrupole_coupling_size_MHz": 23.3, "highest_NQR_line_MHz": 3.68}, "Br1": {"Vzz_1e21_V_per_m2": -8.42, "asymmetry": 0.18, "Vzz_axis": "at 80° to its shortest bond (to In)", "isotope": "79Br", "quadrupole_coupling_size_MHz": 62.9, "highest_NQR_line_MHz": 31.6}, "Br2": {"Vzz_1e21_V_per_m2": 8.16, "asymmetry": 0.11, "Vzz_axis": "towards a neighbouring Pb", "isotope": "79Br", "quadrupole_coupling_size_MHz": 60.9, "highest_NQR_line_MHz": 30.5}, "Br3": {"Vzz_1e21_V_per_m2": -10.6, "asymmetry": 0.14, "Vzz_axis": "towards a neighbouring Rb", "isotope": "79Br", "quadrupole_coupling_size_MHz": 79.4, "highest_NQR_line_MHz": 39.9}, "Br4": {"Vzz_1e21_V_per_m2": -8.63, "asymmetry": 0.25, "Vzz_axis": "at 76° to its shortest bond (to Pb)", "isotope": "79Br", "quadrupole_coupling_size_MHz": 64.4, "highest_NQR_line_MHz": 32.5}, "Br5": {"Vzz_1e21_V_per_m2": -14.0, "asymmetry": 0.96, "Vzz_axis": "along a", "isotope": "79Br", "quadrupole_coupling_size_MHz": 104, "highest_NQR_line_MHz": 59.5}}}, "structure": {"cell": {"a": 4.399, "b": 19.231, "c": 16.474}, "sites": [["Rb", "4a", 0, 0.0634, 0], ["Pb", "4a", 0, 0.245, 0.3811], ["In", "4a", 0, 0.354, 0.1648], ["In", "4a", 0, 0.4459, 0.7771], ["Br", "4a", 0, 0.031, 0.6661], ["Br", "4a", 0, 0.092, 0.4109], ["Br", "4a", 0, 0.2369, 0.0053], ["Br", "4a", 0, 0.2635, 0.7515], ["Br", "4a", 0, 0.4036, 0.3532]], "relaxed_in": "r²SCAN+rVV10", "starting_structure": "a calculated one from the Alexandria database"}, "ground_state": {"method": "r²SCAN+rVV10", "program": "dft", "energy_above_hull_meV_per_atom": 97, "magnetic_order": "none"}, "notes_on_the_results": {"notes": ["By Löwdin's projections, Br3's p orbital along the axis of Vzz holds 1.90 electrons, and the two across it 1.78 each on average; Br4's p orbital along the axis of Vzz holds 1.85 electrons, and the two across it 1.77 each on average; Br5's p orbital along the axis of Vzz holds 1.94 electrons, and the two across it 1.79 each on average. These counts move charge from anions to cations, so they compare only between sites with like neighbours, and to about 0.03 electron. In our tests an imbalance of under 0.2 electron followed the gradient poorly.", "Where the asymmetry is near 1, Vzz's sign and axis say little."]}, "run_times": {"this_property": ["r²SCAN+rVV10 single point with electric field gradients (18 atoms, 80 k-points): 44 s on 16 vCPUs (Intel Xeon).", "r²SCAN+rVV10 single point (18 atoms, 80 k-points): 43 s on 16 vCPUs (Intel Xeon).", "Together these used 23 vCPU-minutes."]}}